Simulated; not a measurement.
{"formula": "Cu(SCN)2", "space_group": "P-1", "property": "altermagnetism and spin splitting", "method": {"name": "r²SCAN+rVV10", "program": "dft", "known_error": "Its classing of a given order agreed with a second analysis for all 137 antiferromagnets in our tests, so it is as sure as the calculated order and structure."}, "notes": ["These values belong to the calculated collinear order, which may well not be the real one, and another order would have others.", "The remaining notes are on the crystal's structure and ground state.", "Without a U, the gap in r²SCAN+rVV10 of a compound with moments on an open d shell can be several times too narrow.", "r²SCAN+rVV10 can choose the wrong magnetic order, or give one to a crystal that really has none."], "values": {"is_altermagnet": false, "largest_spin_moment_within_a_sphere_μB": 0.48}, "measured": ["Measured: ordered moment 0.3 μB (for Cu, at 1.4 K, by neutron diffraction, on a powder).", "Measured: ordered moment 0.3 μB (triclinic chain structure, for Cu, 1.4 K, powder neutron diffraction)."], "structure": {"cell": {"a": 3.829, "b": 5.47, "c": 6.006, "alpha": 79.43, "beta": 85.27, "gamma": 71.05}, "sites": [["Cu", "1a", 0, 0, 0], ["C", "2i", 0.2268, 0.5131, 0.7868], ["N", "2i", 0.1621, 0.7196, 0.8379], ["S", "2i", 0.3232, 0.225, 0.7145]], "relaxed_in": "r²SCAN+rVV10", "starting_structure": "a measured one from the Crystallography Open Database"}, "ground_state": {"method": "r²SCAN+rVV10", "program": "dft", "energy_above_hull_meV_per_atom": 341, "magnetic_order": "antiferromagnetic"}, "notes_on_the_results": {"notes": ["In the calculated order, spins are opposed in all of the Cu–Cu pairs at 3.83 Å and in all at 5.47 Å. The real crystal's pattern can be another.", "It isn't an altermagnet, since a translation takes one spin's atoms to the other's, which makes the two spins' bands the same at every k-point. None of the orders that were searched is one."]}}